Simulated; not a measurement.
{"formula": "AgGaS2", "space_group": "I-42d", "property": "the elastic constants, and the bulk, shear and Young's moduli", "method": {"name": "small strains, starting from the crystal as relaxed in AM05", "program": "VASP 6.6.1", "run_in": "AM05", "as_run": ["VASP strained the relaxed crystal, in AM05."], "in_general": "The cell is strained slightly along each independent direction, its atoms are relaxed, and the elastic constants are read from the stresses, in the ground state's own method and magnetic order. The moduli are Hill's means for a dense polycrystal at 0 K. They say how a perfect crystal gives at first, and nothing of when it yields or breaks. Our DFT code, VASP or ABINIT gives the forces and stresses, and our own scripts fit the constants to them. Outside our DFT code they also relax the atoms, and they correct VASP's stress for its cutoff."}, "notes": ["VASP strained the relaxed crystal, in AM05."], "structure": {"cell": {"a": 5.666, "c": 10.535}, "sites": [["Ag", "4a", 0, 0, 0], ["Ga", "4b", 0, 0, 0.5], ["S", "8d", 0.2826, 0.25, 0.125]], "relaxed_in": "AM05", "starting_structure": "a measured one from the Crystallography Open Database"}, "values": {"bulk_modulus_in_GPa": 69, "shear_modulus_in_GPa": 23, "Young's_modulus_in_GPa": 62}, "notes_on_the_results": {"notes": ["Elastic constants in GPa (atoms relaxed under strains of about 1%, x along a and y in the plane of a and b): C₁₁ = 90.7, C₁₂ = 60.0, C₁₃ = 58.3, C₃₃ = 83.3, C₄₄ = 29.3, C₆₆ = 36.4.", "A polycrystal, by Hill's mean: bulk modulus 68.5 GPa, shear modulus 23.2 GPa, Young's modulus 62.5 GPa, Poisson's ratio 0.35."]}, "run_times": {"this_calculation": ["The learned potential PET-OMat, finite-difference Hessian to precondition DFT's relaxation, 5 runs (8 atoms): 11 to 14 s each on 4 vCPUs (AMD EPYC), summing to 65 s.", "VASP, AM05 relaxation in a fixed cell for the elastic constants, 5 runs (8 atoms, 5×5×5 k-mesh): from 85 s (2 steps) to 3.7 min (4 steps) on 16 vCPUs, summing to 12 min.", "Together these used 3.2 vCPU-hours."]}}